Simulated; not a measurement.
{"subject": "Diffusion of W along the Σ5 (310)[001] symmetric tilt boundary of Ir (fcc)", "series": ["Solutes and the host's own atoms diffusing along the Σ5 (310)[001] symmetric tilt boundary of Ir (fcc), in which the moving element changes", "Diffusion of W along grain boundaries of Ir (fcc), in which the boundary changes", "Diffusion of W along the Σ5 (310)[001] symmetric tilt boundary of metals, in which the host changes"], "method": "Plane-wave PAW r²SCAN, at a cutoff of 570 eV, with no spin–orbit coupling, zero-point energy, tunnelling or entropy. The periodic cell has 176 sites and one defect, 9.8 Å from its images. Its size is fixed, as are the atoms at its second boundary, 13.8 Å away. The perfect crystal's cell has 108 sites, and meshes that are about as dense. A learned potential proposed the defect's forms and the hops between them, some of several atoms at once, within about 4.5 Å of the boundary. An optimiser of ours then relaxed on r²SCAN's forces the forms that might be lowest, and the forms and saddles of the lowest routes, aiming at 0.03 eV/Å, on 4 k-points and with a Gaussian smearing of 0.25 eV. Those runs had no spin. Hops in which atoms pass from site to site in a ring round the cell were left out. Each relaxed hop was traced from end to end, in steps that move no atom by more than about 1 Å, so a short one may have no points but its ends and its top. No frequencies were calculated. Each energy is a single point on 23 k-points, with a search for lower electronic states, extrapolated from a smearing of 0.15 eV. There the program solves a few k-points and interpolates to the rest, and the search's trials take a coarser mesh. The other methods are such single points on r²SCAN's deciding structures, on 23 k-points, scaled to their own volume of Ir: PBEsol (330 eV, lengths × 0.9959) and RPBE (330 eV, lengths × 1.011). Lengths, charges and moments are r²SCAN's. A route is a chain of hops that carries W on without end, at least partly along the named direction, and its migration barrier is its highest point over that defect's lowest form. A guest and its vacancy or extra atom travel together, within about half the cell's width, so routes on which they part are left out. Each activation energy counts from the lowest state in its own cell, so where the boundary binds the mover it can have a higher one than the crystal and still carry more. An activation energy adds the cost of forming that defect from the lowest state of W in the same cell, with the host's atoms taken from or given to the perfect crystal.", "known_errors": "In random cases without a gap, a second search, twice as hard and on another potential, changed the easiest direction's value by 0.03 eV on average (2% of the mean value), and by over 0.1 eV in 4 of 32, and the other direction's by 0.02 eV on average (1% of the mean value), and by over 0.1 eV in 3 of 32. In tests, mostly of metals' grain boundaries, a new search in a cell of about twice the area changed the easiest direction's value by 0.15 eV on average (8% of the mean value), and by over 0.1 eV in 7 of 12, and the other direction's by 0.13 eV on average (6% of the mean value), and by over 0.1 eV in 3 of 11. One ordered boundary or interface at 0 K isn't a real one, which is more disordered and has many routes.", "lab_check": "This sort missed its lab check, of activation energies in metals. Differences between guests in one metal were off by 0.41 eV, or 148% of their measured size. Differences between metals' self-diffusion were off by 0.50 eV, or 54% of their measured size. Most guests' measurements are of the triple product, which includes segregation, and were compared with the route's top over the guest in the perfect crystal. The median of three of our higher-energy boundaries stood for a polycrystal. Each was taken in its easiest direction, though a real polycrystal needs the harder ones too.", "clean_boundary": {"method": "r²SCAN", "crystal": "fcc", "sigma": 5, "disorientation_deg": 36.87, "energy_J_m2": 1.66, "excess_volume_A": 0.41, "work_of_separation_J_m2": 5.01, "roomiest_hole_radius_A": 2.13, "roomiest_hole_radius_in_the_bulk_A": 1.92, "repeat_in_coincidence_cells": 1, "found_by": "A search of 1,660 trials on interatomic potentials, ranked by the learned PET-MAD, varied the grains' slide, the boundary's number of atoms and its repeat, at the crystal's composition. r²SCAN relaxed the lowest candidates, and this is the lowest of those that ended soundly, or the simplest that ties with it."}, "in_the_perfect_crystal": [{"defect": "W on a site", "searched": {"PET-MAD": {"starts": 5, "forms": 1}, "r²SCAN": {"forms": 1}}, "forms": [{"form": "A", "W": {"neighbours_A": {"Ir": [2.7, 2.7, 2.7, 2.7, 2.7, 2.7, 2.7, 2.7, 2.7, 2.7, 2.7, 2.7]}, "next_atom_beyond_those_A": 3.85, "Voronoi_volume_A3": 14.0, "from_the_nearest_Ir_site_A": 0.0, "Bader_charge_e": 1.37}, "over_the_lowest_form_eV": {"r²SCAN": 0.0}}], "lowest_form_over_the_lowest_state_of_W_here_eV": {"r²SCAN": 0.0, "PBEsol": 0.0, "RPBE": 0.0}}, {"defect": "W in place of Ir, with one Ir vacancy", "searched": {"PET-MAD": {"starts": 20, "forms": 6, "paths": 12}, "r²SCAN": {"forms": 3, "paths": 2}}, "forms": [{"form": "A", "W": {"neighbours_A": {"Ir": [2.68, 2.68, 2.68, 2.68, 2.71, 2.71, 2.71, 2.72, 2.72, 2.72, 2.72, 2.76]}, "next_atom_beyond_those_A": 3.82, "Voronoi_volume_A3": 14.0, "from_the_nearest_Ir_site_A": 0.04, "Bader_charge_e": 1.38}, "emptiest_Ir_site_before_it_was_emptied": {"neighbours_A": {"Ir": [2.72, 2.72, 2.72, 2.72, 2.72, 2.72, 2.72, 2.72, 2.72, 2.72, 2.72, 2.72]}, "next_atom_beyond_those_A": 3.84, "Voronoi_volume_A3": 14.2}, "nearest_atom_to_that_site_now_A": 2.68, "W_to_that_A": 5.39, "over_the_lowest_form_eV": {"r²SCAN": 0.0}}, {"form": "B", "W": {"neighbours_A": {"Ir": [2.7, 2.7, 2.7, 2.7, 2.7, 2.7, 2.7, 2.71, 2.71, 2.71, 2.71, 2.71]}, "next_atom_beyond_those_A": 3.84, "Voronoi_volume_A3": 14.0, "from_the_nearest_Ir_site_A": 0.0, "Bader_charge_e": 1.37}, "emptiest_Ir_site_before_it_was_emptied": {"neighbours_A": {"Ir": [2.72, 2.72, 2.72, 2.72, 2.72, 2.72, 2.72, 2.72, 2.72, 2.72, 2.72, 2.72]}, "next_atom_beyond_those_A": 3.84, "Voronoi_volume_A3": 14.2}, "nearest_atom_to_that_site_now_A": 2.66, "W_to_that_A": 7.19, "over_the_lowest_form_eV": {"r²SCAN": 0.06}}, {"form": "C", "W": {"neighbours_A": {"Ir": [2.66, 2.66, 2.66, 2.66, 2.69, 2.7, 2.71, 2.73, 2.73, 2.73, 2.73]}, "next_atom_beyond_those_A": 3.78, "Voronoi_volume_A3": 14.9, "from_the_nearest_Ir_site_A": 0.05, "Bader_charge_e": 1.37}, "emptiest_Ir_site_before_it_was_emptied": {"neighbours_A": {"Ir": [2.72, 2.72, 2.72, 2.72, 2.72, 2.72, 2.72, 2.72, 2.72, 2.72, 2.72, 2.72]}, "next_atom_beyond_those_A": 3.84, "Voronoi_volume_A3": 14.2}, "nearest_atom_to_that_site_now_A": 2.67, "W_to_that_A": 2.67, "over_the_lowest_form_eV": {"r²SCAN": 0.25}}], "lowest_form_over_the_lowest_state_of_W_here_eV": {"r²SCAN": 1.58, "PBEsol": 1.82, "RPBE": 1.5}, "main_hops": [{"hop": 1, "between_forms": ["C", "C"], "atoms_that_move_A": [["W", 2.62]], "W_at_the_top": {"neighbours_A": {"Ir": [2.46, 2.47, 2.47, 2.47, 2.93, 2.93, 2.93, 2.93]}, "next_atom_beyond_those_A": 3.59, "Voronoi_volume_A3": 17.6, "Bader_charge_e": 1.36}, "top_over_its_two_ends_eV": {"r²SCAN": [3.04, 3.04]}, "top_over_the_lowest_form_eV": {"r²SCAN": 3.29}}], "lowest_route_in_any_direction": {"hops_in_a_repeat": 4, "repeat_A": 2.72, "highest_hop": 1, "migration_barrier_eV": {"r²SCAN": 3.29, "PBEsol": 3.34, "RPBE": 3.08}}}, {"defect": "W as an interstitial, or on a site beside an interstitial Ir atom", "not_calculated": "The learned potential put this defect's forms, and any routes that it found, over 1 eV above another's."}], "at_the_boundary": [{"defect": "W on a site", "searched": {"PET-MAD": {"starts": 23, "forms": 7}, "r²SCAN": {"forms": 1}}, "forms": [{"form": "A", "W": {"height_A": 3.46, "neighbours_A": {"Ir": [2.62, 2.63, 2.68, 2.68, 2.7, 2.7, 2.72, 2.72, 2.76, 2.76, 2.76, 2.77]}, "next_atom_beyond_those_A": 3.82, "Voronoi_volume_A3": 14.0, "from_the_nearest_Ir_site_A": 0.08, "Bader_charge_e": 1.4}, "over_the_lowest_form_eV": {"r²SCAN": 0.0}}], "lowest_form_over_the_lowest_state_of_W_here_eV": {"r²SCAN": 0.0, "PBEsol": 0.0, "RPBE": 0.0}}, {"defect": "W in place of Ir, with one Ir vacancy", "searched": {"PET-MAD": {"starts": 169, "forms": 204, "paths": 1598}, "r²SCAN": {"forms": 30, "paths": 27, "further_tops_looked_at": 28}}, "forms": [{"form": "A", "W": {"height_A": 3.45, "neighbours_A": {"Ir": [2.61, 2.62, 2.68, 2.68, 2.71, 2.71, 2.71, 2.71, 2.77, 2.77, 2.77, 2.77]}, "next_atom_beyond_those_A": 3.84, "Voronoi_volume_A3": 14.0, "from_the_nearest_Ir_site_A": 0.09, "Bader_charge_e": 1.42}, "emptiest_Ir_site_before_it_was_emptied": {"height_A": 1.09, "neighbours_A": {"Ir": [2.72, 2.72, 2.72, 2.74, 2.74, 2.74, 2.77, 2.77, 2.78, 2.78]}, "next_atom_beyond_those_A": 3.46, "Voronoi_volume_A3": 16.6}, "nearest_atom_to_that_site_now_A": 2.69, "W_to_that_A": 5.4, "over_the_lowest_form_eV": {"r²SCAN": 0.0}}, {"form": "B", "W": {"height_A": 2.22, "neighbours_A": {"Ir": [2.56, 2.61, 2.66, 2.66, 2.7, 2.71, 2.73, 2.73, 2.78, 2.78]}, "next_atom_beyond_those_A": 3.27, "Voronoi_volume_A3": 15.6, "from_the_nearest_Ir_site_A": 0.1, "Bader_charge_e": 1.37}, "emptiest_Ir_site_before_it_was_emptied": {"height_A": 1.81, "neighbours_A": {"Ir": [2.5, 2.64, 2.65, 2.65, 2.67, 2.68, 2.71, 2.71, 2.74, 2.74]}, "next_atom_beyond_those_A": 3.69, "Voronoi_volume_A3": 14.9}, "nearest_atom_to_that_site_now_A": 2.29, "W_to_that_A": 2.71, "over_the_lowest_form_eV": {"r²SCAN": 0.55}}, {"form": "C", "W": {"height_A": 1.77, "neighbours_A": {"Ir": [2.48, 2.6, 2.63, 2.65, 2.68, 2.69, 2.7, 2.71, 2.75, 2.75]}, "next_atom_beyond_those_A": 3.58, "Voronoi_volume_A3": 14.8, "from_the_nearest_Ir_site_A": 0.04, "Bader_charge_e": 1.36}, "emptiest_Ir_site_before_it_was_emptied": {"height_A": 1.81, "neighbours_A": {"Ir": [2.5, 2.64, 2.65, 2.65, 2.67, 2.68, 2.71, 2.71, 2.74, 2.74]}, "next_atom_beyond_those_A": 3.69, "Voronoi_volume_A3": 14.9}, "nearest_atom_to_that_site_now_A": 2.3, "W_to_that_A": 3.83, "over_the_lowest_form_eV": {"r²SCAN": 0.66}}, {"form": "D", "W": {"height_A": 1.76, "neighbours_A": {"Ir": [2.45, 2.61, 2.63, 2.65, 2.69, 2.69, 2.7, 2.7, 2.71]}, "next_atom_beyond_those_A": 3.61, "Voronoi_volume_A3": 16.2, "from_the_nearest_Ir_site_A": 0.05, "Bader_charge_e": 1.34}, "emptiest_Ir_site_before_it_was_emptied": {"height_A": 1.09, "neighbours_A": {"Ir": [2.72, 2.72, 2.72, 2.74, 2.74, 2.74, 2.77, 2.77, 2.78, 2.78]}, "next_atom_beyond_those_A": 3.46, "Voronoi_volume_A3": 16.6}, "nearest_atom_to_that_site_now_A": 2.65, "W_to_that_A": 2.72, "over_the_lowest_form_eV": {"r²SCAN": 0.79}}, {"form": "E", "W": {"height_A": 0.58, "neighbours_A": {"Ir": [2.48, 2.59, 2.62, 2.62, 2.67, 2.74, 2.75, 2.75, 2.77]}, "next_atom_beyond_those_A": 3.21, "Voronoi_volume_A3": 15.1, "from_the_nearest_Ir_site_A": 0.05, "Bader_charge_e": 1.31}, "emptiest_Ir_site_before_it_was_emptied": {"height_A": 1.81, "neighbours_A": {"Ir": [2.5, 2.64, 2.65, 2.65, 2.67, 2.68, 2.71, 2.71, 2.74, 2.74]}, "next_atom_beyond_those_A": 3.69, "Voronoi_volume_A3": 14.9}, "nearest_atom_to_that_site_now_A": 2.31, "W_to_that_A": 4.71, "over_the_lowest_form_eV": {"r²SCAN": 0.92}}, {"form": "F", "W": {"height_A": 0.32, "neighbours_A": {"Ir": [2.6, 2.6, 2.72, 2.72, 2.73, 2.73, 2.78, 2.83, 2.9, 3.25]}, "next_atom_beyond_those_A": 3.68, "Voronoi_volume_A3": 17.2, "from_the_nearest_Ir_site_A": 0.29, "Bader_charge_e": 1.27}, "emptiest_Ir_site_before_it_was_emptied": {"height_A": 1.81, "neighbours_A": {"Ir": [2.5, 2.64, 2.65, 2.65, 2.67, 2.68, 2.71, 2.71, 2.74, 2.74]}, "next_atom_beyond_those_A": 3.69, "Voronoi_volume_A3": 14.9}, "nearest_atom_to_that_site_now_A": 2.22, "W_to_that_A": 2.22, "over_the_lowest_form_eV": {"r²SCAN": 0.94}}, {"form": "G", "W": {"height_A": 1.78, "neighbours_A": {"Ir": [2.5, 2.58, 2.6, 2.63, 2.66, 2.69, 2.7, 2.72, 2.73]}, "next_atom_beyond_those_A": 3.61, "Voronoi_volume_A3": 16.0, "from_the_nearest_Ir_site_A": 0.05, "Bader_charge_e": 1.35}, "emptiest_Ir_site_before_it_was_emptied": {"height_A": 2.32, "neighbours_A": {"Ir": [2.63, 2.63, 2.7, 2.7, 2.71, 2.71, 2.72, 2.72, 2.72, 2.75, 2.75]}, "next_atom_beyond_those_A": 3.46, "Voronoi_volume_A3": 14.8}, "nearest_atom_to_that_site_now_A": 2.48, "W_to_that_A": 2.69, "over_the_lowest_form_eV": {"r²SCAN": 0.99}}, {"form": "H", "W": {"height_A": 1.56, "neighbours_A": {"Ir": [2.58, 2.62, 2.65, 2.68, 2.73, 2.74, 2.74, 2.76, 2.77, 2.79]}, "next_atom_beyond_those_A": 3.39, "Voronoi_volume_A3": 15.9, "from_the_nearest_Ir_site_A": 0.26, "Bader_charge_e": 1.34}, "emptiest_Ir_site_before_it_was_emptied": {"height_A": 0.59, "neighbours_A": {"Ir": [2.5, 2.63, 2.63, 2.64, 2.66, 2.77, 2.77, 2.78, 2.78]}, "next_atom_beyond_those_A": 3.26, "Voronoi_volume_A3": 15.4}, "nearest_atom_to_that_site_now_A": 2.01, "W_to_that_A": 2.27, "host_atoms_well_off_their_sites": 1, "over_the_lowest_form_eV": {"r²SCAN": 1.19}}, {"form": "I", "W": {"height_A": 0.58, "neighbours_A": {"Ir": [2.47, 2.59, 2.6, 2.63, 2.65, 2.72, 2.75, 2.77, 2.78, 3.2, 3.27]}, "next_atom_beyond_those_A": 3.77, "Voronoi_volume_A3": 15.0, "from_the_nearest_Ir_site_A": 0.04, "Bader_charge_e": 1.3}, "emptiest_Ir_site_before_it_was_emptied": {"height_A": 0.59, "neighbours_A": {"Ir": [2.5, 2.63, 2.63, 2.64, 2.66, 2.77, 2.77, 2.78, 2.78]}, "next_atom_beyond_those_A": 3.26, "Voronoi_volume_A3": 15.4}, "nearest_atom_to_that_site_now_A": 2.4, "W_to_that_A": 5.01, "over_the_lowest_form_eV": {"r²SCAN": 1.55}}], "lowest_form_over_the_lowest_state_of_W_here_eV": {"r²SCAN": 1.39, "PBEsol": 1.65, "RPBE": 1.26}, "main_hops": [{"hop": 1, "between_forms": ["G", "B"], "atoms_that_move_A": [["W", 2.68]], "W_at_the_top": {"height_A": 1.56, "neighbours_A": {"Ir": [2.45, 2.52, 2.56, 2.62, 2.72, 2.77, 2.9, 3.1]}, "next_atom_beyond_those_A": 3.29, "Voronoi_volume_A3": 17.6, "Bader_charge_e": 1.33}, "top_over_its_two_ends_eV": {"r²SCAN": [0.74, 1.18]}, "top_over_the_lowest_form_eV": {"r²SCAN": 1.73}}, {"hop": 2, "between_forms": ["one that isn't listed", "C"], "atoms_that_move_A": [["Ir", 2.35]], "Ir_at_the_top": {"height_A": 1.17, "neighbours_A": {"Ir": [2.45, 2.47, 2.48]}, "next_atom_beyond_those_A": 2.91, "Voronoi_volume_A3": 18.7, "Bader_charge_e": 0.02}, "top_over_the_lowest_form_eV": {"r²SCAN": 1.88}}, {"hop": 3, "between_forms": ["one that isn't listed", "D"], "atoms_that_move_A": [["Ir", 2.05]], "Ir_at_the_top": {"height_A": 0.56, "neighbours_A": {"Ir": [2.49, 2.54, 2.58, 2.69, 2.72, 2.87, 3.07]}, "next_atom_beyond_those_A": 3.28, "Voronoi_volume_A3": 19.1, "Bader_charge_e": -0.0}, "top_over_the_lowest_form_eV": {"r²SCAN": 1.89}}, {"hop": 4, "between_forms": ["G", "one that isn't listed"], "atoms_that_move_A": [["Ir", 2.42]], "Ir_at_the_top": {"height_A": 1.17, "neighbours_A": {"Ir": [2.5, 2.54, 2.56, 2.59, 2.65]}, "next_atom_beyond_those_A": 3.22, "Voronoi_volume_A3": 18.8, "Bader_charge_e": 0.01}, "top_over_the_lowest_form_eV": {"r²SCAN": 1.91}}, {"hop": 5, "between_forms": ["D", "C"], "atoms_that_move_A": [["Ir", 2.76]], "Ir_at_the_top": {"height_A": 1.35, "neighbours_A": {"Ir": [2.4, 2.5, 2.54, 2.68, 2.74, 2.79], "W": [2.75]}, "next_atom_beyond_those_A": 3.31, "Voronoi_volume_A3": 18.0, "Bader_charge_e": -0.08}, "top_over_its_two_ends_eV": {"r²SCAN": [1.18, 1.32]}, "top_over_the_lowest_form_eV": {"r²SCAN": 1.98}}, {"hop": 6, "between_forms": ["F", "H"], "atoms_that_move_A": [["W", 1.98], ["Ir", 0.97]], "W_at_the_top": {"height_A": 0.56, "neighbours_A": {"Ir": [2.52, 2.52, 2.52, 2.81, 2.83]}, "next_atom_beyond_those_A": 3.17, "Voronoi_volume_A3": 18.9, "Bader_charge_e": 1.3}, "top_over_its_two_ends_eV": {"r²SCAN": [1.15, 0.91]}, "top_over_the_lowest_form_eV": {"r²SCAN": 2.09}}, {"hop": 7, "between_forms": ["one that isn't listed", "one that isn't listed"], "atoms_that_move_A": [["Ir", 2.75], ["Ir", 0.97], ["Ir", 0.89]], "Ir_at_the_top": {"height_A": 0.14, "neighbours_A": {"Ir": [2.42, 2.52, 2.56, 2.71, 2.81, 2.94]}, "next_atom_beyond_those_A": 3.16, "Voronoi_volume_A3": 19.5, "Bader_charge_e": -0.02}, "top_over_the_lowest_form_eV": {"r²SCAN": 2.21}}, {"hop": 8, "between_forms": ["one that isn't listed", "one that isn't listed"], "atoms_that_move_A": [["Ir", 2.1]], "Ir_at_the_top": {"height_A": 0.56, "neighbours_A": {"Ir": [2.48, 2.55, 2.57, 2.71, 2.71, 2.86, 3.1]}, "next_atom_beyond_those_A": 3.31, "Voronoi_volume_A3": 19.2, "Bader_charge_e": 0.01}, "top_over_the_lowest_form_eV": {"r²SCAN": 2.22}}, {"hop": 9, "between_forms": ["I", "E"], "atoms_that_move_A": [["Ir", 2.21]], "Ir_at_the_top": {"height_A": 0.56, "neighbours_A": {"Ir": [2.54, 2.55, 2.59, 2.82, 2.86]}, "next_atom_beyond_those_A": 3.17, "Voronoi_volume_A3": 19.4, "Bader_charge_e": 0.02}, "top_over_its_two_ends_eV": {"r²SCAN": [0.68, 1.31]}, "top_over_the_lowest_form_eV": {"r²SCAN": 2.23}}, {"hop": 10, "between_forms": ["one that isn't listed", "one that isn't listed"], "atoms_that_move_A": [["Ir", 2.08], ["Ir", 1.0]], "Ir_at_the_top": {"height_A": 0.55, "neighbours_A": {"Ir": [2.53, 2.56, 2.58]}, "next_atom_beyond_those_A": 2.87, "Voronoi_volume_A3": 19.4, "Bader_charge_e": 0.04}, "top_over_the_lowest_form_eV": {"r²SCAN": 2.23}}], "lowest_route_along_[001]": {"hops_in_a_repeat": 14, "repeat_A": {"[001]": 3.85, "[1-30]": 0.0}, "highest_hop": 5, "migration_barrier_eV": {"r²SCAN": 1.98, "PBEsol": 1.99, "RPBE": 1.85}}, "lowest_route_along_[1-30]": {"hops_in_a_repeat": 44, "repeat_A": {"[001]": 0.0, "[1-30]": 6.08}, "highest_hop": 10, "migration_barrier_eV": {"r²SCAN": 2.23, "PBEsol": 2.07, "RPBE": 2.06}}}, {"defect": "W as an interstitial, or on a site beside an interstitial Ir atom", "searched": {"PET-MAD": {"starts": 142, "forms": 67, "paths": 1784}, "r²SCAN": {"forms": 18, "paths": 14, "further_tops_looked_at": 26}}, "forms": [{"form": "A", "W": {"height_A": 3.51, "neighbours_A": {"Ir": [2.59, 2.6, 2.69, 2.69, 2.7, 2.73, 2.73, 2.74, 2.75, 2.75, 2.75, 2.76]}, "next_atom_beyond_those_A": 3.76, "Voronoi_volume_A3": 14.0, "from_the_nearest_Ir_site_A": 0.04, "Bader_charge_e": 1.4}, "Ir_atom_farthest_off_a_site": {"height_A": 1.19, "neighbours_A": {"Ir": [2.48, 2.55, 2.56, 2.56, 2.61, 2.65, 2.8, 2.83, 2.93, 3.15]}, "next_atom_beyond_those_A": 3.51, "Voronoi_volume_A3": 15.2, "from_the_nearest_Ir_site_A": 1.52}, "W_to_that_A": 6.23, "host_atoms_well_off_their_sites": 4, "over_the_lowest_form_eV": {"r²SCAN": 0.0}}, {"form": "B", "W": {"height_A": 1.76, "neighbours_A": {"Ir": [2.57, 2.57, 2.68, 2.68, 2.68, 2.68, 2.7, 2.7, 2.7, 2.74, 2.8, 2.8]}, "next_atom_beyond_those_A": 3.81, "Voronoi_volume_A3": 13.7, "from_the_nearest_Ir_site_A": 0.06, "Bader_charge_e": 1.39}, "Ir_atom_farthest_off_a_site": {"height_A": 1.21, "neighbours_A": {"Ir": [2.48, 2.54, 2.56, 2.57, 2.63, 2.67, 2.81, 2.84, 2.91, 3.18]}, "next_atom_beyond_those_A": 3.51, "Voronoi_volume_A3": 15.3, "from_the_nearest_Ir_site_A": 1.47}, "W_to_that_A": 4.28, "host_atoms_well_off_their_sites": 4, "over_the_lowest_form_eV": {"r²SCAN": 0.02}}, {"form": "C", "W": {"height_A": 0.17, "neighbours_A": {"Ir": [2.5, 2.52, 2.56, 2.71, 2.77, 2.79, 2.79, 2.81, 2.84, 2.88]}, "next_atom_beyond_those_A": 3.21, "Voronoi_volume_A3": 15.3, "from_the_nearest_Ir_site_A": 1.14, "Bader_charge_e": 1.36}, "Ir_atom_farthest_off_a_site": {"height_A": 1.2, "neighbours_A": {"Ir": [2.47, 2.55, 2.56, 2.58, 2.65, 2.66, 2.82, 2.83, 2.89]}, "next_atom_beyond_those_A": 3.17, "Voronoi_volume_A3": 15.3, "from_the_nearest_Ir_site_A": 1.49}, "W_to_that_A": 4.1, "host_atoms_well_off_their_sites": 3, "over_the_lowest_form_eV": {"r²SCAN": 0.33}}, {"form": "D", "W": {"height_A": 0.45, "neighbours_A": {"Ir": [2.37, 2.51, 2.51, 2.55, 2.56, 2.56, 2.64, 2.99, 3.04, 3.04, 3.16]}, "next_atom_beyond_those_A": 3.92, "Voronoi_volume_A3": 14.1, "from_the_nearest_Ir_site_A": 1.93, "Bader_charge_e": 1.33}, "host_atoms_well_off_their_sites": 1, "over_the_lowest_form_eV": {"r²SCAN": 0.55}}, {"form": "E", "W": {"height_A": 1.25, "neighbours_A": {"Ir": [2.51, 2.52, 2.54, 2.57, 2.63, 2.66, 2.8, 2.82, 2.86, 3.16]}, "next_atom_beyond_those_A": 3.53, "Voronoi_volume_A3": 15.1, "from_the_nearest_Ir_site_A": 1.5, "Bader_charge_e": 1.34}, "host_atoms_well_off_their_sites": 3, "over_the_lowest_form_eV": {"r²SCAN": 0.57}}, {"form": "F", "W": {"height_A": 1.12, "neighbours_A": {"Ir": [2.59, 2.66, 2.7, 2.7, 2.7, 2.7, 2.71, 2.74, 2.76, 2.76]}, "next_atom_beyond_those_A": 3.53, "Voronoi_volume_A3": 15.7, "from_the_nearest_Ir_site_A": 0.07, "Bader_charge_e": 1.33}, "Ir_atom_farthest_off_a_site": {"height_A": 0.26, "neighbours_A": {"Ir": [2.42, 2.54, 2.54, 2.57, 2.58, 2.63, 2.67, 2.85, 2.86, 2.89]}, "next_atom_beyond_those_A": 3.44, "Voronoi_volume_A3": 14.2, "from_the_nearest_Ir_site_A": 1.68}, "W_to_that_A": 4.23, "host_atoms_well_off_their_sites": 3, "over_the_lowest_form_eV": {"r²SCAN": 0.68}}, {"form": "G", "W": {"height_A": 1.1, "neighbours_A": {"Ir": [2.68, 2.68, 2.7, 2.71, 2.71, 2.72, 2.73, 2.75, 2.79, 2.86]}, "next_atom_beyond_those_A": 3.46, "Voronoi_volume_A3": 16.3, "from_the_nearest_Ir_site_A": 0.08, "Bader_charge_e": 1.33}, "Ir_atom_farthest_off_a_site": {"height_A": 0.23, "neighbours_A": {"Ir": [2.37, 2.53, 2.55, 2.57, 2.59, 2.6, 2.6, 2.79, 2.79, 3.03]}, "next_atom_beyond_those_A": 3.52, "Voronoi_volume_A3": 13.9, "from_the_nearest_Ir_site_A": 1.55}, "W_to_that_A": 4.57, "host_atoms_well_off_their_sites": 2, "over_the_lowest_form_eV": {"r²SCAN": 0.7}}, {"form": "H", "W": {"height_A": 1.08, "neighbours_A": {"Ir": [2.67, 2.69, 2.7, 2.72, 2.73, 2.74, 2.74, 2.75, 2.77, 2.81, 2.86]}, "next_atom_beyond_those_A": 3.58, "Voronoi_volume_A3": 15.4, "from_the_nearest_Ir_site_A": 0.03, "Bader_charge_e": 1.31}, "Ir_atom_farthest_off_a_site": {"height_A": 1.24, "neighbours_A": {"Ir": [2.48, 2.53, 2.55, 2.58, 2.63, 2.67, 2.83, 2.87, 2.87]}, "next_atom_beyond_those_A": 3.2, "Voronoi_volume_A3": 15.3, "from_the_nearest_Ir_site_A": 1.48}, "W_to_that_A": 4.3, "host_atoms_well_off_their_sites": 4, "over_the_lowest_form_eV": {"r²SCAN": 0.72}}], "lowest_form_over_the_lowest_state_of_W_here_eV": {"r²SCAN": 1.76, "PBEsol": 1.82, "RPBE": 1.61}, "main_hops": [{"hop": 1, "between_forms": ["C", "F"], "atoms_that_move_A": [["Ir", 1.31], ["Ir", 1.27], ["W", 1.2], ["Ir", 0.83]], "W_at_the_top": {"height_A": 1.1, "neighbours_A": {"Ir": [2.58, 2.65, 2.68, 2.7, 2.7, 2.72, 2.72, 2.75, 2.75, 2.76]}, "next_atom_beyond_those_A": 3.5, "Voronoi_volume_A3": 15.7, "Bader_charge_e": 1.34}, "top_over_its_two_ends_eV": {"r²SCAN": [0.6, 0.24]}, "top_over_the_lowest_form_eV": {"r²SCAN": 0.92}}, {"hop": 2, "between_forms": ["D", "E"], "atoms_that_move_A": [["Ir", 1.36], ["Ir", 1.34], ["W", 1.04]], "W_at_the_top": {"height_A": 1.09, "neighbours_A": {"Ir": [2.48, 2.49, 2.52, 2.57, 2.58, 2.59, 2.65, 2.82, 3.03]}, "next_atom_beyond_those_A": 3.18, "Voronoi_volume_A3": 14.5, "Bader_charge_e": 1.35}, "top_over_its_two_ends_eV": {"r²SCAN": [0.42, 0.4]}, "top_over_the_lowest_form_eV": {"r²SCAN": 0.97}}, {"hop": 3, "between_forms": ["one that isn't listed", "H"], "atoms_that_move_A": [["Ir", 1.35], ["Ir", 1.33], ["Ir", 1.0]], "Ir_at_the_top": {"height_A": 0.46, "neighbours_A": {"Ir": [2.61, 2.65, 2.69, 2.7, 2.77, 2.87, 2.97, 3.02, 3.03, 3.04, 3.07, 3.16, 3.24]}, "next_atom_beyond_those_A": 3.59, "Voronoi_volume_A3": 16.7, "Bader_charge_e": 0.04}, "top_over_the_lowest_form_eV": {"r²SCAN": 1.08}}, {"hop": 4, "between_forms": ["G", "H"], "atoms_that_move_A": [["Ir", 1.34], ["Ir", 1.23]], "Ir_at_the_top": {"height_A": 0.46, "neighbours_A": {"Ir": [2.58, 2.61, 2.66, 2.71, 2.73, 2.8, 2.97, 3.06, 3.09, 3.09, 3.12, 3.14, 3.14]}, "next_atom_beyond_those_A": 3.58, "Voronoi_volume_A3": 16.4, "Bader_charge_e": 0.05}, "top_over_its_two_ends_eV": {"r²SCAN": [0.39, 0.38]}, "top_over_the_lowest_form_eV": {"r²SCAN": 1.09}}], "lowest_route_along_[001]": {"hops_in_a_repeat": 6, "repeat_A": {"[001]": 3.85, "[1-30]": 0.0}, "highest_hop": 2, "migration_barrier_eV": {"r²SCAN": 0.97, "PBEsol": 0.94, "RPBE": 0.89}}, "lowest_route_along_[1-30]": {"hops_in_a_repeat": 12, "repeat_A": {"[001]": 0.0, "[1-30]": 6.08}, "highest_hop": 4, "migration_barrier_eV": {"r²SCAN": 1.09, "PBEsol": 1.0, "RPBE": 0.97}}}], "result": {"in the perfect crystal": {"carried_in_r²SCAN_by": "W in place of Ir, with one Ir vacancy", "activation_energy_eV": {"r²SCAN": 4.87, "PBEsol": 5.16, "RPBE": 4.58}}, "along [001]": {"carried_in_r²SCAN_by": "W as an interstitial, or on a site beside an interstitial Ir atom", "activation_energy_eV": {"r²SCAN": 2.73, "PBEsol": 2.77, "RPBE": 2.5}}, "along [1-30]": {"carried_in_r²SCAN_by": "W as an interstitial, or on a site beside an interstitial Ir atom", "activation_energy_eV": {"r²SCAN": 2.86, "PBEsol": 2.82, "RPBE": 2.58}}, "segregation_energy_eV_negative_if_bound": {"r²SCAN": -0.32, "PBEsol": -0.31, "RPBE": -0.29}, "easiest_top_over_the_lowest_state_in_the_perfect_crystal_eV": {"r²SCAN": 2.41, "PBEsol": 2.46, "RPBE": 2.21}, "easiest_direction_less_the_perfect_crystal_eV": {"r²SCAN": -2.13, "PBEsol": -2.39, "RPBE": -2.08}, "agreement": "The methods agree on the sign. In r²SCAN, PBEsol and RPBE the activation energy is lower along the boundary. They span 0.31 eV, or 13% of the largest.", "with_the_segregation_energy_counted": {"about": "That difference plus the segregation energy is the change in the activation energy of the flux of W, while it's dilute and in equilibrium with the perfect crystal. A strongly bound one soon fills its sites, and then gains less.", "easiest_direction_less_the_perfect_crystal_eV": {"r²SCAN": -2.45, "PBEsol": -2.7, "RPBE": -2.37}, "agreement": "The methods agree on the sign. In r²SCAN, PBEsol and RPBE that flux has a lower activation energy along the boundary. They span 0.33 eV, or 12% of the largest."}, "log10_rates": {"about": "The common logarithm of (kT/h) exp(−E/kT), per second, with that activation energy as E. The prefactor is assumed, and entropies and correlation are left out, so it may be off by a few powers of ten.", "at_100_C": {"easiest direction": {"r²SCAN": -24.0, "PBEsol": -24.5, "RPBE": -20.9, "spread": 3.6}, "perfect crystal": {"r²SCAN": -52.9, "PBEsol": -56.8, "RPBE": -49.0, "spread": 7.8}}, "at_400_C": {"easiest direction": {"r²SCAN": -7.3, "PBEsol": -7.6, "RPBE": -5.6, "spread": 2.0}, "perfect crystal": {"r²SCAN": -23.3, "PBEsol": -25.5, "RPBE": -21.1, "spread": 4.4}}}}, "structures": {"of": "W as an interstitial, or on a site beside an interstitial Ir atom, at the boundary, relaxed in r²SCAN", "cell_A": [[7.69, 6.0794, 0.0], [-7.69, 6.0794, 0.0], [0.0, 0.0, 27.5599]], "boundary_at_z_A": 13.78, "symbols": "Ir Ir Ir Ir Ir Ir Ir Ir Ir Ir Ir Ir Ir Ir Ir Ir Ir Ir Ir Ir Ir Ir Ir Ir Ir Ir Ir Ir Ir Ir Ir Ir Ir Ir Ir Ir Ir Ir Ir Ir Ir Ir Ir Ir Ir Ir Ir Ir Ir Ir Ir Ir Ir Ir Ir Ir Ir Ir Ir Ir Ir Ir Ir Ir Ir Ir Ir Ir Ir Ir Ir Ir Ir Ir Ir Ir Ir Ir Ir Ir Ir Ir Ir Ir Ir Ir Ir Ir Ir Ir Ir Ir Ir Ir Ir Ir Ir Ir Ir Ir Ir Ir Ir Ir Ir Ir Ir Ir Ir Ir Ir Ir Ir Ir Ir Ir Ir Ir Ir Ir Ir Ir Ir Ir Ir Ir Ir Ir Ir Ir Ir Ir Ir Ir Ir Ir Ir Ir Ir Ir Ir Ir Ir Ir Ir Ir Ir Ir Ir Ir Ir Ir Ir Ir Ir Ir Ir Ir Ir Ir Ir Ir Ir Ir Ir Ir Ir Ir Ir Ir Ir Ir Ir Ir Ir Ir W", "lowest_form_A": [[-0.96, 8.61, 0.59], [-2.88, 6.67, 1.09], [-0.96, 10.94, 1.81], [-0.96, 7.9, 25.75], [-2.88, 9.71, 26.47], [-0.96, 11.64, 26.97], [2.88, 2.53, 0.59], [0.96, 0.59, 1.09], [2.88, 4.87, 1.81], [2.88, 1.83, 25.75], [0.96, 3.63, 26.47], [2.88, 5.57, 26.97], [2.88, 8.61, 0.59], [0.96, 6.67, 1.09], [2.88, 10.94, 1.81], [2.88, 7.9, 25.75], [0.96, 9.71, 26.47], [2.88, 11.64, 26.97], [6.73, 8.61, 0.59], [4.81, 6.67, 1.09], [6.73, 10.94, 1.81], [6.73, 7.9, 25.75], [4.81, 9.71, 26.47], [6.73, 11.64, 26.97], [4.81, 9.1, 2.31], [6.73, 7.3, 2.91], [4.8, 11.52, 3.53], [6.73, 9.71, 4.18], [4.8, 7.9, 4.74], [6.74, 12.15, 5.34], [4.8, 10.32, 5.96], [6.72, 8.48, 6.58], [4.8, 6.68, 7.17], [6.73, 10.9, 7.74], [4.8, 9.11, 8.43], [6.71, 7.29, 9.03], [4.8, 11.53, 9.53], [6.76, 9.72, 10.13], [4.8, 7.99, 10.99], [6.73, 6.07, 11.42], [6.75, 7.9, 13.87], [4.81, 6.33, 13.19], [4.81, 9.66, 14.63], [6.73, 11.56, 14.86], [4.8, 7.26, 15.61], [6.8, 9.15, 16.2], [4.8, 10.97, 16.81], [6.73, 6.7, 17.36], [4.8, 8.52, 18.0], [6.73, 10.34, 18.59], [4.8, 6.08, 19.16], [6.73, 7.9, 19.78], [4.8, 9.74, 20.41], [6.73, 11.55, 21.0], [4.8, 7.3, 21.6], [6.73, 9.12, 22.22], [4.81, 10.95, 22.83], [6.73, 6.68, 23.38], [4.8, 8.49, 24.03], [6.73, 10.34, 24.66], [4.81, 12.14, 25.26], [0.96, 9.1, 2.3], [2.88, 7.3, 2.9], [0.96, 11.53, 3.52], [2.88, 9.71, 4.17], [0.96, 7.9, 4.74], [2.87, 12.14, 5.34], [0.95, 10.33, 5.95], [2.9, 8.48, 6.57], [0.98, 6.69, 7.16], [2.87, 10.93, 7.75], [0.93, 9.1, 8.38], [2.88, 7.3, 9.03], [0.91, 11.52, 9.54], [2.85, 9.72, 10.12], [0.95, 7.86, 10.81], [2.89, 6.05, 11.43], [0.93, 10.29, 11.94], [2.85, 7.92, 13.84], [0.86, 6.46, 13.17], [0.88, 9.68, 14.39], [2.88, 11.54, 14.86], [0.93, 7.31, 15.57], [2.81, 9.15, 16.18], [0.95, 10.95, 16.74], [2.87, 6.7, 17.36], [0.94, 8.51, 18.0], [2.88, 10.34, 18.59], [0.94, 6.08, 19.18], [2.88, 7.9, 19.78], [0.96, 9.74, 20.41], [2.88, 11.54, 21.0], [0.96, 7.3, 21.6], [2.88, 9.12, 22.22], [0.96, 10.94, 22.82], [2.88, 6.68, 23.38], [0.96, 8.49, 24.03], [2.88, 10.34, 24.66], [0.96, 12.14, 25.25], [0.96, 3.02, 2.3], [2.88, 1.22, 2.9], [0.96, 5.45, 3.53], [2.89, 3.63, 4.16], [0.96, 1.82, 4.74], [2.89, 6.06, 5.34], [0.97, 4.25, 5.95], [2.87, 2.41, 6.55], [0.94, 0.6, 7.16], [2.9, 4.84, 7.78], [0.97, 3.02, 8.37], [2.89, 1.21, 8.97], [0.98, 5.45, 9.54], [2.88, 3.61, 10.18], [0.95, 1.76, 10.82], [2.84, -0.0, 11.32], [1.03, 4.18, 11.92], [2.9, 2.36, 12.64], [1.06, 0.41, 13.18], [1.03, 3.6, 14.38], [2.89, 5.46, 14.91], [0.98, 1.23, 15.58], [2.9, 3.03, 16.13], [0.96, 4.87, 16.74], [2.89, 0.61, 17.35], [0.98, 2.44, 18.01], [2.89, 4.25, 18.56], [0.97, 0.0, 19.18], [2.89, 1.82, 19.79], [0.96, 3.66, 20.41], [2.88, 5.45, 20.97], [0.96, 1.22, 21.6], [2.88, 3.03, 22.22], [0.96, 4.86, 22.82], [2.88, 0.6, 23.4], [0.96, 2.41, 24.03], [2.88, 4.26, 24.66], [0.96, 6.06, 25.26], [-2.88, 9.1, 2.3], [-0.96, 7.3, 2.9], [-2.88, 11.53, 3.52], [-0.97, 9.71, 4.16], [-2.88, 7.89, 4.75], [-0.97, 12.16, 5.32], [-2.88, 10.32, 5.96], [-0.95, 8.49, 6.56], [-2.88, 6.7, 7.16], [-0.98, 10.91, 7.78], [-2.87, 9.12, 8.39], [-0.95, 7.29, 8.97], [-2.86, 11.56, 9.6], [-2.87, 7.82, 10.81], [-0.95, 6.11, 11.32], [-2.92, 10.23, 11.9], [-0.96, 8.46, 12.65], [-2.89, 6.39, 13.11], [-2.88, 9.64, 14.36], [-0.97, 11.54, 14.92], [-2.89, 7.28, 15.54], [-0.99, 9.11, 16.13], [-2.89, 10.92, 16.73], [-0.97, 6.69, 17.35], [-2.89, 8.5, 17.97], [-0.97, 10.33, 18.56], [-2.89, 6.08, 19.21], [-0.97, 7.9, 19.79], [-2.89, 9.74, 20.4], [-0.96, 11.53, 20.97], [-2.88, 7.31, 21.62], [-0.96, 9.11, 22.22], [-2.88, 10.94, 22.81], [-0.96, 6.68, 23.4], [-2.88, 8.5, 24.04], [-0.96, 10.34, 24.66], [-2.88, 12.14, 25.25], [3.55, 10.0, 12.52], [6.16, 10.04, 12.59], [-0.96, 9.72, 10.27]], "top_of_the_easiest_route_A": [[-0.96, 8.61, 0.59], [-2.88, 6.67, 1.09], [-0.96, 10.94, 1.81], [-0.96, 7.9, 25.75], [-2.88, 9.71, 26.47], [-0.96, 11.64, 26.97], [2.88, 2.53, 0.59], [0.96, 0.59, 1.09], [2.88, 4.87, 1.81], [2.88, 1.83, 25.75], [0.96, 3.63, 26.47], [2.88, 5.57, 26.97], [2.88, 8.61, 0.59], [0.96, 6.67, 1.09], [2.88, 10.94, 1.81], [2.88, 7.9, 25.75], [0.96, 9.71, 26.47], [2.88, 11.64, 26.97], [6.73, 8.61, 0.59], [4.81, 6.67, 1.09], [6.73, 10.94, 1.81], [6.73, 7.9, 25.75], [4.81, 9.71, 26.47], [6.73, 11.64, 26.97], [-2.88, 9.1, 2.31], [-0.96, 7.3, 2.9], [-2.88, 11.53, 3.53], [-0.96, 9.71, 4.17], [-2.88, 7.9, 4.74], [-0.95, 12.15, 5.34], [-2.87, 10.33, 5.96], [-0.96, 8.49, 6.58], [-2.89, 6.69, 7.16], [-0.94, 10.93, 7.77], [-2.86, 9.12, 8.39], [-0.96, 7.28, 8.98], [-2.86, 11.55, 9.54], [-0.91, 9.7, 10.14], [-2.9, 7.87, 10.84], [-0.98, 6.14, 11.36], [-2.68, 10.28, 11.9], [-0.94, 8.48, 12.66], [-2.76, 6.46, 13.19], [-2.83, 9.68, 14.37], [-0.98, 11.56, 14.93], [-2.88, 7.31, 15.58], [-0.96, 9.13, 16.14], [-2.9, 10.95, 16.74], [-0.97, 6.7, 17.34], [-2.89, 8.52, 18.0], [-0.98, 10.33, 18.56], [-2.9, 6.09, 19.16], [-0.97, 7.89, 19.78], [-2.9, 9.74, 20.41], [-0.97, 11.54, 20.97], [-2.9, 7.3, 21.6], [-0.97, 9.12, 22.22], [-2.89, 10.94, 22.82], [-0.97, 6.68, 23.39], [-2.89, 8.49, 24.03], [-0.96, 10.34, 24.66], [-2.88, 12.14, 25.25], [0.96, 3.02, 2.31], [2.89, 1.22, 2.9], [0.96, 5.45, 3.53], [2.89, 3.64, 4.18], [0.97, 1.82, 4.74], [2.9, 6.07, 5.34], [0.97, 4.25, 5.96], [2.89, 2.41, 6.59], [0.97, 0.61, 7.16], [2.9, 4.86, 7.75], [0.98, 3.04, 8.42], [2.88, 1.21, 9.05], [0.96, 5.42, 9.59], [2.92, 3.65, 10.15], [1.03, 1.85, 10.96], [2.91, -0.04, 11.46], [0.19, 4.09, 12.21], [2.88, 1.79, 13.83], [0.91, 0.26, 13.21], [0.9, 3.58, 14.56], [2.85, 5.48, 14.87], [0.94, 1.2, 15.6], [2.9, 3.07, 16.18], [0.94, 4.88, 16.79], [2.87, 0.62, 17.36], [0.94, 2.44, 17.99], [2.87, 4.25, 18.59], [0.94, 0.0, 19.15], [2.87, 1.82, 19.78], [0.95, 3.66, 20.41], [2.87, 5.47, 21.0], [0.95, 1.22, 21.6], [2.88, 3.03, 22.22], [0.96, 4.87, 22.82], [2.88, 0.6, 23.38], [0.96, 2.41, 24.03], [2.88, 4.26, 24.66], [0.96, 6.06, 25.26], [0.96, 9.09, 2.31], [2.89, 7.3, 2.9], [0.96, 11.53, 3.52], [2.88, 9.71, 4.16], [0.96, 7.9, 4.75], [2.89, 12.15, 5.34], [0.97, 10.33, 5.95], [2.89, 8.49, 6.54], [0.96, 6.69, 7.17], [2.88, 10.93, 7.78], [1.0, 9.11, 8.37], [2.91, 7.29, 8.96], [0.98, 11.58, 9.6], [2.91, 9.71, 10.21], [0.98, 7.83, 10.81], [2.91, 6.17, 11.33], [0.98, 10.24, 11.91], [2.9, 8.49, 12.67], [0.97, 6.48, 13.14], [0.95, 9.62, 14.36], [2.85, 11.49, 14.93], [0.95, 7.28, 15.58], [2.84, 9.11, 16.14], [0.94, 10.92, 16.73], [2.87, 6.71, 17.37], [0.94, 8.51, 17.98], [2.86, 10.33, 18.56], [0.96, 6.08, 19.19], [2.87, 7.9, 19.8], [0.94, 9.74, 20.4], [2.87, 11.54, 20.97], [0.95, 7.3, 21.62], [2.88, 9.11, 22.22], [0.96, 10.94, 22.82], [2.88, 6.68, 23.39], [0.96, 8.49, 24.04], [2.88, 10.34, 24.65], [0.96, 12.14, 25.25], [4.81, 9.1, 2.3], [6.73, 7.3, 2.9], [4.81, 11.53, 3.53], [6.73, 9.72, 4.17], [4.81, 7.9, 4.73], [6.73, 12.15, 5.34], [4.81, 10.33, 5.95], [6.75, 8.49, 6.58], [4.83, 6.7, 7.15], [6.73, 10.93, 7.75], [4.78, 9.1, 8.36], [6.76, 7.29, 9.01], [4.8, 11.54, 9.56], [6.68, 9.71, 10.08], [4.88, 7.87, 10.88], [6.76, 6.11, 11.43], [4.83, 10.26, 11.96], [6.66, 8.18, 13.29], [4.72, 6.44, 13.18], [4.72, 9.67, 14.4], [6.72, 11.56, 14.91], [4.76, 7.29, 15.58], [6.62, 9.13, 16.16], [4.78, 10.95, 16.74], [6.7, 6.71, 17.34], [4.78, 8.51, 18.0], [6.71, 10.34, 18.57], [4.78, 6.08, 19.18], [6.71, 7.9, 19.78], [4.8, 9.74, 20.41], [6.72, 11.54, 20.99], [4.8, 7.3, 21.6], [6.72, 9.12, 22.22], [4.8, 10.94, 22.82], [6.72, 6.68, 23.38], [4.8, 8.49, 24.03], [6.73, 10.34, 24.66], [4.8, 12.14, 25.25], [2.63, 3.99, 12.69]]}, "run_times": ["search for forms and paths on the learned potential PET-MAD, 33 runs (107 to 177 atoms): 2 to 3,125 s each on 8 vCPUs (AMD EPYC, AMD EPYC 9755, Intel Xeon).", "search for forms and paths on the learned potential PET-MAD, 3 runs (175 to 177 atoms): 52 to 10,945 s each on 16 vCPUs (AMD EPYC, AMD EPYC 9755).", "force constants on the learned potential PET-MAD, from which DFT's optimiser starts, 35 runs (175 to 177 atoms): 58 to 277 s each on 8 vCPUs (AMD EPYC, AMD EPYC 9755, Intel Xeon).", "r²SCAN relaxations of forms, paths and saddles in the DFT code, 48 runs (175 to 177 atoms): 16 to 216 s each on one H100.", "r²SCAN single point, with a search for lower electronic states, in the DFT code, 37 runs (107 to 177 atoms): 41 to 85 s each on one H100.", "PBEsol stresses of the perfect crystal, for its lattice, in the DFT code (1 atoms): 5 s on 16 vCPUs (AMD EPYC).", "PBEsol single point, with a search for lower electronic states, in the DFT code, 10 runs (175 to 177 atoms): 27 to 37 s each on one H100.", "RPBE stresses of the perfect crystal, for its lattice, in the DFT code (1 atoms): 5 s on 16 vCPUs (AMD EPYC).", "RPBE single point, with a search for lower electronic states, in the DFT code, 10 runs (175 to 177 atoms): 28 to 39 s each on one H100.", "r²SCAN single point, with a search for lower electronic states, in the DFT code, 2 runs (108 to 176 atoms): 49 to 62 s each on one H200.", "PBEsol single point, with a search for lower electronic states, in the DFT code (176 atoms): 26 s on one H200.", "RPBE single point, with a search for lower electronic states, in the DFT code (176 atoms): 26 s on one H200.", "r²SCAN relaxations of forms, paths and saddles in the DFT code, 6 runs (107 to 108 atoms): 486 to 1,107 s each on 8 vCPUs (AMD EPYC 9755).", "PBEsol single point, with a search for lower electronic states, in the DFT code, 4 runs (107 to 108 atoms): 189 to 401 s each on 8 vCPUs (AMD EPYC, AMD EPYC 9755).", "RPBE single point, with a search for lower electronic states, in the DFT code, 4 runs (107 to 108 atoms): 219 to 405 s each on 8 vCPUs (AMD EPYC, AMD EPYC 9755)."]}